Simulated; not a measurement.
{"material": "Hf0.5Zr0.5O2 with Y on 12.5% of the cation sites and W on 6.25% of the cation sites, stress-free", "series": ["Hf0.5Zr0.5O2 with 4 X on cation sites and 2 W on cation sites, in a cell of 32 formula units, stress-free: the element X changes", "Hf0.5Zr0.5O2 with 2n Y on cation sites and n W on cation sites, in a cell of 32 formula units, stress-free: the number n changes", "Fluorite oxides with 4 Y on cation sites and 2 W on cation sites, in a cell of 32 formula units, stress-free: the host changes"], "method": "Plane-wave PAW DFT in our DFT code, with static nuclei, in a neutral periodic cell of 32 formula units, Hf13Zr13Y4W2O64. Structures were searched with the learned potential PET-MAD, which also proposed the steps, and relaxed on r²SCAN+rVV10's forces at the k-point (¼, ¼, ¼). Values in r²SCAN, PBEsol and LDA are each relaxed again in that functional, on its own lattice, and HSE06's are single points on the r²SCAN+rVV10 structures. Energies, gaps and charges are taken on four k-points that include Γ, after a search for lower electronic states, which also tries spin in the main method, and in the others if the gap is narrow. A gap is between the last filled and the first empty level there, a defect's included. The smooth cutoff is centred at 570 eV, or 510 eV in HSE06. The cell's edges are free and its angles held. The polar phase's long axis is a, its polar and spacer layers alternate along b, and its polar axis is c. Space groups are those of the pure oxides. The starting state was tested for a plateau by relaxing its atoms further, towards 0.001 eV/Å, and then its cell if they moved, and any fall of over 0.5 meV per formula unit was kept. The reversed states and any minimum on a route weren't tested so. The cations are in one fixed quasi-random arrangement. Coordinations are Hoppe's effective ones, with their weighted bond lengths. The dopants' and vacancies' sites aren't searched again in the reversed state, so it can differ in energy. Uniform reversal is a climbing elastic band on which the rows of anions along c are held in step, as is the ions' net shift along a and b. The atoms are otherwise free. A barrier is its top over the starting state. That top wasn't tested for a second unstable direction, so a lower way may lie beside it. The polarisation is half the charge that a reversal moves along c, by Berry phases. Those phases, and the images' and the reversed state's energies, are at (¼, ¼, ¼). The steepest slope is the field along c at which the band's own path would run downhill throughout. Nothing is relaxed in a field, so it only estimates the intrinsic coercive field. Real films switch by nuclei and moving walls, at lower fields. The free path holds no atoms, and its barrier depends on the cell's size. It was searched with PET-MAD, on which its way between the saddles rests. The other methods have only the saddle that is highest in the main one.", "known_errors": ["The checks against measurements give mean differences, for r²SCAN+rVV10 unless another method is named. Our marks were set beforehand. A value's is in brackets, and changes between compositions or stresses have to be within 50% of their size, with 80% going the right way.", "The polarisation by the tetragonal route, against spontaneous ones inferred from Y-doped HfO2 films: 12% off on 3 values (mark 20%). This met our marks.", "That polarisation, against √3 times the remanent one of (111) HfO2 films with Ce, Y or Zr: 2.1 times as large on 5 values (mark 20%); the changes are 46% off; 2 of 2 go the right way. This missed our marks. A remanent value counts only the part of a film that is polar and switches.", "The steepest slope of a uniform reversal's energy against its polarisation, on the route where it's least, against the coercive fields along c of (111) HfO2 films with Ce, Y or Zr: 7.7 times as large on 5 values (mark 50%). This missed our marks. Films switch by nuclei and moving walls.", "Barriers have no measured values. Other dopants weren't checked, nor the effects of vacancies or strain.", "VASP's r²SCAN+rVV10 differs by 4% on 22 barriers (of 74 meV per formula unit on average).", "In undoped crystals, on 24 barriers (of 106 meV per formula unit on average), the differences from the RPA are 5% for r²SCAN+rVV10, 7% for r²SCAN, 5% for PBEsol, 9% for LDA and 12% for HSE06.", "The free path is searched twice, the second time harder, and the lower sound one is kept. ", "Our DFT code warns that the Berry phases' mesh is coarse, but 2×2×4 k-points changed 15 polarisations by 0.3% at most.", "Another quasi-random arrangement of the dopants changed 48 uniform barriers by 11% on average, and 37 meV per formula unit at most."], "doubts": ["Some of these results are doubtful; see the notes after them."], "starting_state": {"r²SCAN+rVV10": {"a_b_c_A": [5.284, 5.071, 5.093], "volume_per_cation_site_A3": 34.12, "by_element": {"Y": {"coordination": 6.7, "bond_A": 2.264, "bader_charge_e": 2.25}, "Hf": {"coordination": 6.6, "bond_A": 2.13, "bader_charge_e": 2.73}, "Zr": {"coordination": 6.6, "bond_A": 2.141, "bader_charge_e": 2.69}, "W": {"coordination": 5.5, "bond_A": 1.93, "bader_charge_e": 3.12}, "O": {"coordination": 3.2, "bond_A": 2.122, "bader_charge_e": -1.34}}, "mean_anion_shifts_from_fluorite_A": {"tetragonal_along_a": 0.359, "polar_along_c": 0.27, "antipolar_along_c": 0.271}}, "gap_eV": {"r²SCAN+rVV10": 2.78, "HSE06": 3.81}}, "uniform_reversal": {"by the tetragonal structure": {"motion": "The threefold oxygens go back through their fluorite sites, and the same layers end polar.", "barrier_meV_per_formula_unit": {"r²SCAN+rVV10": 28.0, "r²SCAN": 22.6, "PBEsol": 28.1, "HSE06": 20.1}, "polarisation_uC_per_cm2": {"r²SCAN+rVV10": 49.3, "r²SCAN": 46.2, "PBEsol": 49.8, "LDA": 52.8}, "steepest_slope_as_a_field_there_and_back_MV_per_cm": {"r²SCAN+rVV10": [11.4, 7.7], "r²SCAN": [9.8, 7.6], "PBEsol": [11.7, 8.6], "LDA": [10.6, 8.5]}, "reversed_state's_energy_meV_per_formula_unit": {"r²SCAN+rVV10": 2.3, "r²SCAN": 2.3, "PBEsol": 1.6, "LDA": 1.0}, "r²SCAN+rVV10": {"band": "It began as a straight one by the undistorted tetragonal structure, since a band by way of the relaxed tetragonal minimum was higher.", "anions'_mean_travel_against_the_cations_A": 0.539, "effective_charge_of_an_anion_over_that_travel_e": -1.95, "images": {"charge_switched_uC_per_cm2": [0.0, 6.2, 12.5, 20.0, 27.0, 37.9, 52.6, 61.2, 69.1, 76.3, 83.6, 91.3, 98.6], "energy_meV_per_formula_unit": [0.0, 5.6, 20.5, 27.9, 24.8, 12.9, 4.7, 14.4, 24.0, 27.1, 20.9, 8.6, 2.3], "largest_force_left_eV_per_A": 0.06}}, "top": {"r²SCAN+rVV10": {"a_b_c_A": [5.305, 5.106, 5.093], "volume_per_cation_site_A3": 34.49, "by_element": {"Y": {"coordination": 6.8, "bond_A": 2.279, "bader_charge_e": 2.26}, "Hf": {"coordination": 6.2, "bond_A": 2.116, "bader_charge_e": 2.73}, "Zr": {"coordination": 6.3, "bond_A": 2.136, "bader_charge_e": 2.69}, "W": {"coordination": 4.9, "bond_A": 1.876, "bader_charge_e": 3.13}, "O": {"coordination": 3.0, "bond_A": 2.109, "bader_charge_e": -1.34}}, "mean_anion_shifts_from_fluorite_A": {"tetragonal_along_a": 0.339, "polar_along_c": 0.155, "antipolar_along_c": 0.136}}, "gap_eV": {"r²SCAN+rVV10": 2.91, "HSE06": 3.96}}}, "with the layers changing roles": {"motion": "The spacer layers turn polar as the polar ones turn into spacers. Halfway is the Pbcn structure, or the tetragonal one where the antipolar shift vanishes.", "barrier_meV_per_formula_unit": {"r²SCAN+rVV10": 28.2, "PBEsol": 28.5, "HSE06": 20.4}, "polarisation_uC_per_cm2": {"r²SCAN+rVV10": 47.6, "r²SCAN": 44.9, "PBEsol": 48.2, "LDA": 52.8}, "steepest_slope_as_a_field_there_and_back_MV_per_cm": {"r²SCAN+rVV10": [11.7, 6.7], "r²SCAN": [10.1, 6.6], "PBEsol": [11.9, 6.6], "LDA": [10.7, 7.2]}, "reversed_state's_energy_meV_per_formula_unit": {"r²SCAN+rVV10": 4.4, "r²SCAN": 1.7, "PBEsol": 4.2, "LDA": 4.4}, "antipolar_shift_near_halfway_A": {"r²SCAN+rVV10": 0.01, "r²SCAN": 0.01, "PBEsol": 0.01, "LDA": 0.01}, "r²SCAN+rVV10": {"anions'_mean_travel_against_the_cations_A": 0.519, "effective_charge_of_an_anion_over_that_travel_e": -1.95, "images": {"charge_switched_uC_per_cm2": [0.0, 4.3, 7.9, 12.9, 20.1, 21.9, 27.1, 33.7, 42.5, 51.8, 61.3, 67.1, 75.5, 79.2, 84.7, 90.0, 95.3], "energy_meV_per_formula_unit": [0.0, 2.9, 9.8, 22.1, 28.2, 28.0, 24.9, 18.5, 9.0, 2.8, 6.9, 16.0, 22.8, 21.6, 15.5, 8.1, 4.4], "largest_force_left_eV_per_A": 0.04}}, "top": {"r²SCAN+rVV10": {"a_b_c_A": [5.305, 5.106, 5.092], "volume_per_cation_site_A3": 34.49, "by_element": {"Y": {"coordination": 6.8, "bond_A": 2.279, "bader_charge_e": 2.26}, "Hf": {"coordination": 6.2, "bond_A": 2.116, "bader_charge_e": 2.73}, "Zr": {"coordination": 6.3, "bond_A": 2.137, "bader_charge_e": 2.69}, "W": {"coordination": 4.9, "bond_A": 1.875, "bader_charge_e": 3.13}, "O": {"coordination": 3.0, "bond_A": 2.109, "bader_charge_e": -1.34}}, "mean_anion_shifts_from_fluorite_A": {"tetragonal_along_a": 0.338, "polar_along_c": 0.154, "antipolar_along_c": 0.135}}, "gap_eV": {"r²SCAN+rVV10": 2.9, "HSE06": 3.95}}}, "across the cation planes": {"motion": "The threefold oxygens go on through a plane of cations, by the Pbcm structure. That moves charge the opposite way to the other two routes.", "barrier_meV_per_formula_unit": {"r²SCAN+rVV10": 165.7, "r²SCAN": 178.5, "PBEsol": 162.5, "LDA": 156.2, "HSE06": 199.6}, "polarisation_uC_per_cm2": {"r²SCAN+rVV10": 70.6, "r²SCAN": 74.0, "PBEsol": 70.4, "LDA": 69.5}, "steepest_slope_as_a_field_there_and_back_MV_per_cm": {"r²SCAN+rVV10": [17.6, 19.7], "r²SCAN": [18.3, 20.1], "PBEsol": [20.3, 20.2], "LDA": [20.7, 22.0]}, "reversed_state's_energy_meV_per_formula_unit": {"r²SCAN+rVV10": 3.3, "r²SCAN": 2.7, "PBEsol": 3.0, "LDA": 2.5}, "r²SCAN+rVV10": {"anions'_mean_travel_against_the_cations_A": 0.736, "effective_charge_of_an_anion_over_that_travel_e": -2.04, "images": {"charge_switched_uC_per_cm2": [0.0, 8.3, 19.3, 34.3, 52.5, 72.8, 91.4, 107.9, 122.0, 132.8, 141.2], "energy_meV_per_formula_unit": [0.0, 8.9, 40.5, 96.2, 147.3, 165.5, 148.2, 98.5, 41.5, 11.8, 3.3], "largest_force_left_eV_per_A": 0.07}}, "top": {"r²SCAN+rVV10": {"a_b_c_A": [5.295, 4.999, 5.015], "volume_per_cation_site_A3": 33.19, "by_element": {"Y": {"coordination": 6.5, "bond_A": 2.265, "bader_charge_e": 2.24}, "Hf": {"coordination": 6.1, "bond_A": 2.109, "bader_charge_e": 2.71}, "Zr": {"coordination": 6.3, "bond_A": 2.138, "bader_charge_e": 2.67}, "W": {"coordination": 6.0, "bond_A": 1.968, "bader_charge_e": 3.12}, "O": {"coordination": 3.0, "bond_A": 2.109, "bader_charge_e": -1.33}}, "mean_anion_shifts_from_fluorite_A": {"tetragonal_along_a": 0.376, "polar_along_c": 0.645, "antipolar_along_c": 0.645}}, "gap_eV": {"r²SCAN+rVV10": 2.55, "HSE06": 3.57}}}}, "easiest_uniform_route": {"r²SCAN+rVV10": "by the tetragonal structure or with the layers changing roles (within 2 meV)", "PBEsol": "by the tetragonal structure or with the layers changing roles (within 2 meV)", "HSE06": "by the tetragonal structure or with the layers changing roles (within 2 meV)"}, "lowest_free_path_found": {"search": "PET-MAD relaxed 14 paths, towards 3 reversed states. The one that was kept, by its r²SCAN+rVV10 top, began as the route with the layers changing roles, taken as a moving front. It has 2 high summits in PET-MAD, of which r²SCAN+rVV10 refined 1.", "barrier_meV_per_formula_unit": {"r²SCAN+rVV10": 18.8, "r²SCAN": 13.3, "PBEsol": 19.3, "LDA": 25.0, "HSE06": 10.2}, "PET-MAD": {"deepest_well_on_the_way_under_both_polar_states_meV_per_formula_unit": 12}, "r²SCAN+rVV10": {"barrier_eV_per_cell": 0.6, "barrier_over_the_lowest_uniform_one": 0.67, "rows_of_oxygen_at_the_top": {"under a fifth of the way": 7, "on their way": 9, "over four fifths of the way": 0}}, "top": {"r²SCAN+rVV10": {"a_b_c_A": [5.308, 5.105, 5.096], "volume_per_cation_site_A3": 34.53, "by_element": {"Y": {"coordination": 6.7, "bond_A": 2.274, "bader_charge_e": 2.25}, "Hf": {"coordination": 6.2, "bond_A": 2.115, "bader_charge_e": 2.73}, "Zr": {"coordination": 6.4, "bond_A": 2.139, "bader_charge_e": 2.69}, "W": {"coordination": 5.1, "bond_A": 1.88, "bader_charge_e": 3.14}, "O": {"coordination": 3.0, "bond_A": 2.109, "bader_charge_e": -1.34}}, "mean_anion_shifts_from_fluorite_A": {"tetragonal_along_a": 0.346, "polar_along_c": 0.169, "antipolar_along_c": 0.154}}, "gap_eV": {"r²SCAN+rVV10": 3.01, "HSE06": 4.06}}}, "changes": {"from": "Hf0.5Zr0.5O2, stress-free", "the barrier to uniform reversal by the tetragonal structure, in meV per formula unit": {"r²SCAN+rVV10": -34.2, "r²SCAN": -38.5, "PBEsol": -31.1, "HSE06": -39.3, "methods_agree_on_the_sign": "yes"}, "the barrier to uniform reversal with the layers changing roles, in meV per formula unit": "Not compared, as the two cases' bands pass by different structures halfway.", "the barrier to uniform reversal across the cation planes, in meV per formula unit": {"r²SCAN+rVV10": 17.5, "r²SCAN": 16.7, "PBEsol": 10.1, "LDA": 7.9, "HSE06": 18.1, "methods_agree_on_the_sign": "yes"}, "the barrier on the lowest free path found, in meV per formula unit": {"r²SCAN+rVV10": -38.0, "r²SCAN": -48.1, "PBEsol": -37.0, "LDA": -30.9, "methods_agree_on_the_sign": "yes", "note": "The two paths lead to different reversed states, by different routes, which the methods can rank differently."}, "the polarisation that reverses by the tetragonal structure, in μC/cm²": {"r²SCAN+rVV10": -4.5, "r²SCAN": -5.8, "PBEsol": -4.7, "LDA": -3.9, "methods_agree_on_the_sign": "yes"}, "the polarisation that reverses across the cation planes, in μC/cm²": {"r²SCAN+rVV10": 3.3, "r²SCAN": 5.5, "PBEsol": 3.4, "LDA": 2.8, "methods_agree_on_the_sign": "yes"}}, "r²SCAN+rVV10_structure_at_the_top_by_the_tetragonal_structure": {"cell_A": [[10.61, 0.0, 0.0], [0.0, 10.212, 0.0], [0.0, 0.0, 10.185]], "fractional_positions": {"Y": "0.0135 0.0048 0.0026; 0.5024 0.4932 0.5106; 0.4891 0.7450 0.7564; 0.7480 0.5046 0.2633", "Hf": "0.0033 0.0036 0.5122; 0.9936 0.2452 0.7534; 0.0006 0.5112 0.5134; 0.9832 0.7531 0.2645; 0.2595 0.2302 0.5045; 0.2584 0.7363 0.5045; 0.4890 0.2440 0.7581; 0.5120 0.5170 0.0050; 0.5107 0.7524 0.2519; 0.7372 0.0089 0.7531; 0.7711 0.2463 0.0023; 0.7615 0.2506 0.5176; 0.7669 0.7427 0.0028", "Zr": "0.9829 0.2482 0.2590; 0.0102 0.5067 0.0030; 0.9878 0.7464 0.7585; 0.2231 0.9958 0.2621; 0.2396 0.0069 0.7543; 0.2621 0.2489 0.9976; 0.2389 0.5109 0.7526; 0.2698 0.7545 0.0146; 0.5171 0.0064 0.0050; 0.4940 0.9865 0.5073; 0.7485 0.0036 0.2607; 0.7374 0.5057 0.7614; 0.7492 0.7469 0.5099", "W": "0.2237 0.4997 0.2598; 0.5164 0.2459 0.2599", "O": "0.1561 0.1439 0.1395; 0.0962 0.1315 0.3886; 0.1413 0.1368 0.6313; 0.1201 0.1498 0.8779; 0.0748 0.4064 0.1726; 0.1712 0.3845 0.3970; 0.0844 0.3955 0.6555; 0.1740 0.4008 0.9139; 0.1621 0.6251 0.1424; 0.1002 0.6248 0.3806; 0.1335 0.6409 0.6324; 0.1092 0.6392 0.8869; 0.0930 0.8745 0.1582; 0.1511 0.8795 0.4141; 0.0750 0.9023 0.6686; 0.1793 0.8926 0.9047; 0.4169 0.1591 0.1396; 0.3395 0.0817 0.3931; 0.3930 0.1213 0.6279; 0.3627 0.1130 0.8828; 0.3141 0.3921 0.1607; 0.4164 0.3159 0.3894; 0.3337 0.3565 0.6538; 0.4253 0.3538 0.9198; 0.4093 0.6351 0.1334; 0.3348 0.5836 0.3756; 0.3720 0.6151 0.6315; 0.3584 0.6091 0.8928; 0.3432 0.8773 0.1654; 0.4163 0.8244 0.4157; 0.3291 0.8699 0.6430; 0.4217 0.8594 0.9254; 0.6564 0.1545 0.1437; 0.5872 0.1189 0.3701; 0.6423 0.1408 0.6300; 0.6111 0.1405 0.8833; 0.5639 0.3929 0.1715; 0.6524 0.3608 0.4022; 0.5882 0.3900 0.6802; 0.6760 0.4015 0.9317; 0.6474 0.6433 0.1309; 0.6046 0.6352 0.3837; 0.6432 0.6312 0.6342; 0.6170 0.6354 0.8872; 0.5878 0.9107 0.1645; 0.6568 0.8905 0.4081; 0.5861 0.9039 0.6595; 0.6722 0.9009 0.9155; 0.8953 0.1120 0.1429; 0.8463 0.1279 0.3882; 0.8928 0.1172 0.6334; 0.8599 0.1172 0.8758; 0.8418 0.3534 0.1505; 0.9114 0.3699 0.4091; 0.8384 0.3604 0.6619; 0.9280 0.3528 0.9084; 0.9070 0.6251 0.1297; 0.8605 0.6317 0.3914; 0.8883 0.6153 0.6364; 0.8618 0.6066 0.8844; 0.8312 0.8539 0.1623; 0.9029 0.8774 0.4011; 0.8305 0.8606 0.6591; 0.9149 0.8450 0.9100"}}, "notes_on_the_results": {"doubts": ["On the free path HSE06 has only a point at the r²SCAN+rVV10 top, and is much lower there. Its own top may lie elsewhere on that path and be higher."]}, "run_times": ["tighter r²SCAN+rVV10 relaxations of the phases in our DFT code, 12 runs (96 atoms): 61 to 96 s each on 8 vCPUs (AMD EPYC 9755, Intel Xeon 6975P-C).", "one route's r²SCAN+rVV10 relaxations and elastic bands in our DFT code, with starts and steps from PET-MAD, 4 runs (96 atoms): 680 to 2,934 s each on 8 vCPUs (AMD EPYC 9755).", "a search for paths with PET-MAD, and its r²SCAN+rVV10 saddles in our DFT code, 2 runs (96 atoms): 928 to 1,295 s each on 16 vCPUs (AMD EPYC 9755, Intel Xeon 6975P-C).", "r²SCAN+rVV10 single points in our DFT code, with a search for lower electronic states and Bader charges (96 atoms): 2,997 s on 8 vCPUs (AMD EPYC 9755).", "the phases, bands and saddle relaxed again in r²SCAN, in our DFT code, with steps from PET-MAD (96 atoms): 2,699 s on 8 vCPUs (AMD EPYC 9755).", "tighter r²SCAN relaxations of the phases in our DFT code (96 atoms): 252 s on 8 vCPUs (AMD EPYC 9755).", "r²SCAN single points in our DFT code, with a search for lower electronic states (96 atoms): 862 s on 8 vCPUs (AMD EPYC 9755).", "the phases, bands and saddle relaxed again in PBEsol, in our DFT code, with steps from PET-MAD (96 atoms): 1,947 s on 8 vCPUs (AMD EPYC 9755).", "tighter PBEsol relaxations of the phases in our DFT code (96 atoms): 220 s on 8 vCPUs (AMD EPYC 9755).", "PBEsol single points in our DFT code, with a search for lower electronic states (96 atoms): 276 s on 8 vCPUs (AMD EPYC 9755).", "the phases, bands and saddle relaxed again in LDA, in our DFT code, with steps from PET-MAD (96 atoms): 2,956 s on 8 vCPUs (AMD EPYC 9755).", "tighter LDA relaxations of the phases in our DFT code (96 atoms): 321 s on 8 vCPUs (AMD EPYC 9755).", "LDA single points in our DFT code, with a search for lower electronic states (96 atoms): 187 s on 8 vCPUs (AMD EPYC 9755).", "HSE06 single points in our DFT code, with a search for lower electronic states (96 atoms): 68 s on one H100.", "r²SCAN+rVV10 single points in our DFT code, with a search for lower electronic states and Berry phases (96 atoms): 3,091 s on 8 vCPUs (AMD EPYC 9755).", "r²SCAN single points in our DFT code, with a search for lower electronic states and Berry phases (96 atoms): 2,374 s on 8 vCPUs (AMD EPYC 9755).", "PBEsol single points in our DFT code, with a search for lower electronic states and Berry phases (96 atoms): 674 s on 8 vCPUs (AMD EPYC 9755).", "LDA single points in our DFT code, with a search for lower electronic states and Berry phases (96 atoms): 739 s on 8 vCPUs (AMD EPYC 9755).", "r²SCAN+rVV10 single points in our DFT code, with a search for lower electronic states, 2 runs (96 atoms): 319 to 325 s each on 8 vCPUs (AMD EPYC 9755)."]}